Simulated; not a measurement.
{"formula": "Ti2Co3Ge", "space_group": "P6_3/mmc", "property": "magnetocrystalline anisotropy and orbital moments", "method": {"name": "r²SCAN with spin–orbit coupling, in the projected form, by second variation, summed by tetrahedra, without the spins' canting", "program": "dft", "known_error": "On 20 ferromagnetic metals in our tests, given their measured structures and orders, it had the measured easy direction for 16 and the anisotropy constant within a factor of two for 10, but another order can reverse its sign. r²SCAN has no unique form for spins that can tilt. On 60 random magnets with small cells, in the DFT code but with smearing, older PAW data and coarser k-meshes, the spin–orbit part in its multicollinear form, which we trust less, differed from the projected form's by a median of 21%, and had the other sign for 6."}, "notes": ["The anisotropy is for 0 K, and includes the dipolar energy. We haven't tested the orbital moments against measurements.", "The remaining notes are on the crystal's structure and ground state.", "r²SCAN puts the magnetic metals Cr, Fe and Co too low in energy beside many of their compounds, so one that has been made can seem unstable, most of all where that element is among its competing phases."], "caution": "Some of these results are doubtful; see the notes after them.", "structure": {"cell": {"a": 4.819, "c": 7.459}, "sites": [["Ti", "4f", "1/3", "2/3", 0.062], ["Co", "6h", 0.827, 0.654, 0.25], ["Ge", "2a", 0, 0, 0]], "relaxed_in": "r²SCAN", "starting_structure": "a calculated one from the Alexandria database"}, "values": {"anisotropy_constant_MJ_per_m3": 0.1, "anisotropy_energy_meV_per_magnetic_atom": 0.0098, "easy_axis": "c", "direction_is_clear_of_the_k_point_error": false, "spin_magnetisation_T": 0.1, "orbital_moments_μB": {"spins along c": {"Ti": -0.007, "Co": 0.029}, "spins along a": {"Ti": -0.012, "Co": 0.031}}}, "ground_state": {"method": "r²SCAN", "program": "dft", "energy_above_hull_meV_per_atom": 123, "magnetic_order": "ferrimagnetic", "kind_of_order_is_decided_in_this_method": false}, "notes_on_the_results": {"notes": ["In the calculated order, spins are parallel out to 2.50 Å, and opposed in all of the Co–Ti pairs at 2.68 Å and in all at 2.79 Å. The real crystal's pattern can be another.", "Spin–orbit coupling is added to the collinear state by second variation. In r²SCAN the spin moments within atomic spheres are Ti −0.27, Co 0.46 μB. The magnetic atoms are taken to be those of Ti and Co.", "The easy axis comes out as c. Spins at right angles to it, along a, cost 0.0098 meV per magnetic atom more, so K = 0.105 MJ/m³, to within about 0.119 from the k-points and how they are summed. K is too near its error, so which direction is easier isn't settled.", "In meV per magnetic atom, the energy along a less that along c is made of −0.0111 from spin–orbit coupling in second variation with smearing, +0.0223 from removing the smearing and −0.0014 from the dipolar fields between the atoms (without a sample's shape). Half the change in each element's spin–orbit energy is Ti +0.0009, Co −0.0089, Ge −0.0021. That splits what two elements cause together equally between them, and would add up to the first part if second order were exact. The shares leave out what removing the smearing adds, so they are at best a rough guide to which element causes the anisotropy.", "Orbital moments are means over a site's atoms, projected on orthogonalised (Löwdin) atomic orbitals, in second variation, and positive where parallel to the atom's spin.", "The anisotropy field 2|K|/M would be 2.70 T and the hardness 3.73, but no field, magnetic hardness or energy product is given as a value, since K's sign isn't settled.", "The dipolar part is summed over the spin density of the run without spin–orbit coupling. It leaves out each atom's field on itself, taking an atom to be all the points that lie nearest to it.", "In its projected form, r²SCAN sees the spin density only along the direction that is being tested, so a tilt of the spins away from that direction has no exchange field. Symmetry lets the spins cant when they lie along some of these directions. The projected form leaves out the energy of that canting, which can exceed the whole anisotropy, and reverse its sign.", "The finest k-mesh has 8,640 points. The directions' energies are summed on it by tetrahedra, which have no smearing but converge more slowly with the k-mesh. The density, the spin and orbital moments and the elements' shares have a Gaussian smearing of 0.1 eV. The PAW data and the cutoff, of 561 eV, are the defaults of the DFT code.", "The remaining notes are on the crystal's structure and ground state.", "The magnetic order is undecided, since the lowest states are too close to rank with confidence. DFT often gives a metal weak moments that the real one lacks, so this one's may not be real."]}, "run_times": {"this_property": ["r²SCAN single point (12 atoms, 320 k-points, spin-polarised): 52 s on 4 vCPUs (Intel Xeon).", "NumPy and SciPy, dipolar sum over the spin density: 11 s on 4 vCPUs (Intel Xeon).", "r²SCAN single point with force-theorem magnetic anisotropy, continued from the converged state, 2 runs (12 atoms, 320 k-points, spin-polarised): 6.8 min (2,560-point k-mesh for the non-self-consistent bands) and 16 min (8,640-point k-mesh for the non-self-consistent bands) on 4 vCPUs (Intel Xeon).", "Together these used 95 vCPU-minutes."]}}